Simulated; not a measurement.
{"formula": "SrGe2", "space_group": "R-3m", "property": "relaxed structure and formation energy", "method": {"name": "r²SCAN", "program": "dft", "known_error": "On alloys and other crystals with few anions or none in our tests, it missed measured formation enthalpies by 0.05 eV per atom and volumes by 1.5% on average. Its competing phases and elements may have used any of our builds. Put on one zero, their energies agreed within 0.13 meV per atom in nine of ten, but about one magnetic run in fifty ended in another state."}, "notes": ["A learned potential took the relaxation's first steps, and DFT finished it. No distortion of lower symmetry was looked for, except any that an order of spins or orbitals brings, so the crystal may be unstable against one.", "The hull is built from a list of measured and predicted phases of these elements, in the same method. Most of those were relaxed by a learned potential and then loosely by DFT, which in a few left the potential's cell as it was.", "The states at the Fermi level are averaged over about 0.1 eV.", "A label such as Ge1 counts that element's sites, in the structure's order.", "The formation energy is relative to fcc Sr (ferromagnetic in r²SCAN, unlike the real metal; the moments lower that metal by about 8 meV per Sr atom) and diamond Ge."], "structure": {"cell": {"a": 4.103, "c": 32.077}, "sites": [["Sr", "6c", 0, 0, 0.0801], ["Ge", "6c", 0, 0, 0.1834], ["Ge", "6c", 0, 0, 0.3486]], "relaxed_in": "r²SCAN", "before_relaxation": {"source": "a calculated one from the Alexandria database", "space_group": "R-3m", "cell": {"a": 4.146, "c": 32.119}, "sites": [["Sr", "6c", 0, 0, 0.08], ["Ge", "6c", 0, 0, 0.1837], ["Ge", "6c", 0, 0, 0.3487]]}}, "values": {"formation_energy_eV_per_atom": -0.561, "energy_above_hull_meV_per_atom": 11, "cohesive_energy_eV_per_atom": 3.75, "band_gap_eV": 0.0, "states_at_fermi_level_per_eV_per_atom": 0.09, "unenhanced_sommerfeld_coefficient_mJ_per_K2_per_mol_of_atoms": 0.2, "density_g_per_cm3": 4.96, "volume_Å3_per_atom": 25.98, "magnetic_order": "none", "dimensions_of_bonding": 3, "is_polar": false, "nearest_neighbours_Å": {"Ge–Ge": 2.56, "Sr–Ge": 3.15}, "neighbours": {"Sr": "7 Ge (3 at 3.15, 3 at 3.26 and 1 at 3.31 Å) [3 more Ge at 3.87 Å]", "Ge1": "3 Ge at 2.60 Å and 4 Sr (3 at 3.26 and 1 at 3.31 Å)", "Ge2": "3 Ge at 2.56 Å and 3 Sr at 3.15 Å"}, "lowest_mixture_of_other_formulas": [{"formula": "Sr3Ge5", "space_group": "P-62m", "share_of_atoms": 0.889, "formation_energy_eV_per_atom": -0.592, "structure_is_by_analogy": true}, {"formula": "Ge", "share_of_atoms": 0.111}], "energy_above_that_mixture_meV_per_atom": -35}, "measured": ["Measured on SrGe2 (P-3m1): volume 25.11 Å³/atom (diffraction)."], "notes_on_the_results": {"notes": ["The crystal lies 11 meV per atom above another structure of this formula, a measured one (COD 7221212) in space group P-3m1. That structure has a formation energy of −0.572 eV per atom and 25.3 Å³ per atom, and is listed with 3 atoms in its primitive cell. On its own mesh of k-points, that structure's gap is zero in r²SCAN.", "The relaxed crystal is itself among the listed phases, one built by analogy with a form of CaGe₂.", "No moments survive from a start with parallel spins.", "It has no gap, as the valence and conduction bands overlap, by at least 0.35 eV."]}, "run_times": {"relaxation_and_ground_state": ["The learned potential PET-MAD, first guess at the structure, which DFT may not use (6 atoms): 15 s on 4 vCPUs (Intel Xeon).", "r²SCAN single point, 5 runs (6 atoms): from 7 s (100 k-points, light settings) to 14 s (100 k-points, spin-polarised) on 4 vCPUs (Intel Xeon), summing to 57 s.", "r²SCAN relaxation (6 atoms, 121 k-points, 6 steps): 16 s on 4 vCPUs (Intel Xeon).", "r²SCAN single point with band energies, 3 runs (6 atoms, 392 k-points): from 14 s (bands at 15 k-points) to 21 s (bands at 140 k-points) on 4 vCPUs (Intel Xeon), summing to 51 s.", "r²SCAN single point with band energies (6 atoms, 392 k-points, bands at 526 k-points): 17 s on 16 vCPUs (Intel Xeon).", "Together these used 14 vCPU-minutes."]}}